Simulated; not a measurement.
{"formula": "Pd2PtSe6", "space_group": "C2/m", "property": "band gap", "method": {"name": "HSE06, without phonons or spin–orbit coupling, but for the values that name the coupling", "program": "dft", "known_error": "In our tests on nine compounds of Pd, Pt or Ir without moments, none an oxide, fluoride or chloride, HSE06 missed the measured gap by 0.3 eV on average, either way."}, "notes": ["HSE06's band edges were sought on its k-mesh, at points where the ground state's bands lie at or near their edges, and where its own levels pointed to a narrower gap. So a place that symmetry doesn't fix is usually taken from those bands, and is only rough.", "The change that spin–orbit coupling makes to the gap is from HSE06 made self-consistent with it.", "Coordinates of k are in the reciprocal axes of the conventional cell."], "caution": "Some of these results are doubtful; see the notes after them.", "values": {"band_gap_eV": 0.14, "gap_type": "indirect", "valence_top_at": "Γ", "conduction_bottom_at": "near k = (0, 0.5, 0)", "least_direct_gap_eV": 0.45, "least_direct_gap_at": "near k = (0.37, 0, 0.07)", "band_gap_with_spin_orbit_eV": 0.07, "least_direct_gap_with_spin_orbit_eV": 0.4}, "structure": {"cell": {"a": 11.607, "b": 3.682, "c": 10.236, "beta": 113.29}, "sites": [["Pd", "4i", 0.333, 0, 0.6666], ["Pt", "2a", 0, 0, 0], ["Se", "4i", 0.0076, 0, 0.2479], ["Se", "4i", 0.3258, 0, 0.4188], ["Se", "4i", 0.3411, 0, 0.9155]], "relaxed_in": "r²SCAN+rVV10", "starting_structure": "a calculated one from the Alexandria database"}, "ground_state": {"method": "r²SCAN+rVV10", "program": "dft", "energy_above_hull_meV_per_atom": 30, "band_gap_eV": 0.0, "band_gap_with_spin_orbit_eV": 0.0, "magnetic_order": "none"}, "notes_on_the_results": {"notes": ["In so narrow a gap the coupling may have inverted the bands, which this calculation doesn't check.", "The remaining notes are on the crystal's structure and ground state.", "The ground state's bands, in r²SCAN+rVV10, touch or overlap only slightly, and that functional can close a real gap.", "Spin–orbit coupling takes the ground state's density of states at the Fermi level from 0.11 to 0.15 per eV per atom."]}, "run_times": {"this_property": ["HSE06 single point with band energies, 9 runs (9 atoms): from 21 s (36 k-points, bands at 10 k-points) to 42 s (108 k-points, bands at 11 k-points) on 16 vCPUs (AMD EPYC), summing to 4.2 min.", "HSE06 single point, 3 runs (9 atoms): from 15 s (36 k-points) to 26 s (108 k-points) on 16 vCPUs (AMD EPYC), summing to 58 s.", "HSE06+SOC single point with band energies, 3 runs (9 atoms, 48 k-points): from 1.9 min (bands at 2 k-points) to 2.0 min (bands at 11 k-points) on 32 vCPUs (AMD EPYC), summing to 5.9 min.", "Together these used 4.5 vCPU-hours."]}}